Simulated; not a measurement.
{"pair": "Te–Bi", "atomic_numbers": [52, 83], "series": ["Short-range repulsion between Te and another atom", "Short-range repulsion between Bi and another atom"], "about": "The energy of two neutral atoms as they're pushed together, over that of the separate atoms in the same method. It sets how an ion scatters and slows in plasma etching, sputtering and implantation. Each value is that of the lowest electronic state found with the nuclei at rest. A real collision can be too fast to stay in that state, and can eject electrons, and in a solid the neighbours change the last few eV.", "method": "All-electron calculations in PySCF, spin-unrestricted, with scalar relativity (spin-free X2C), Gaussian nuclei, density fitting and no spin–orbit coupling. The basis is Dyall's uncontracted all-electron triple-zeta one, to which we added even-tempered diffuse functions, and d and f functions in its gaps. It has no counterpoise correction. Of the functionals, r²SCAN is the main one, and only ωB97M-V has a term for dispersion.", "search": "At each distance r²SCAN searched the spins and the numbers of filled σ, π, δ and φ orbitals, in the like double-zeta basis, with real orbitals and the symmetry C2v. It moved one electron at a time, tried the neighbouring distances' configurations and orbitals, and tried opposite spins on the two atoms. The other methods ranked up to twelve of its configurations within 2 eV of its lowest, in that basis. Its own lowest few and each of theirs were then run in the triple-zeta basis, where each method gives its lowest. They all start from r²SCAN's orbitals, so they can miss a state that it puts higher or lacks, as where Hartree–Fock would part the two spins further, or slide into another of the same symmetry. No solution's stability was tested, so one may be a saddle point, and too high. For each free atom, up to eight within 2 eV were run in every method. A d-block atom was also run from every high-spin filling of its s and d orbitals, and of their hybrids. Under about 100 eV, Hartree–Fock then made a like search of its own for the pair, and gives the lower of its two results. MP2 and CCSD(T) weren't run on that search's states.", "correlated_methods": "CCSD(T) is unrestricted MP2 in the triple-zeta basis, plus the difference between CCSD(T) and MP2 in the double-zeta one, without its highest empty orbitals. For the pair it's the lowest over the configurations that are lowest in r²SCAN, ωB97M-V or MP2. A run with an amplitude over 0.6 has broken down, and isn't counted, for the pair or for an atom. CCSD(T) also needs the same Hartree–Fock determinant in both bases. So under 100 eV it isn't given where a jump in the difference between their MP2 correlation energies suggests otherwise, as at about 0.2% of points. MP2 and CCSD(T) correlate the outer 31 of the 135 electrons, and are given only at distances where a gap still lies between those and the rest. In MP2 tests of four heavy pairs that freeze shallow shells, that raised the repulsion by up to 4% at 20 to 110 eV, and by up to 16% at a few eV.", "formulas": "ZBL, Kr–C and Molière aren't calculations of this pair. They're the general screened Coulomb formulas that simulators of sputtering and implantation use, with the last two on Firsov's screening length, as in SDTrimSP's manual (Mutzke et al., report IPP 2019-02).", "numerical_checks": "A sample of 89 pairs was searched again, about twice as widely. Atoms with open d shells are the hardest to search, and there is one such atom in 39 of those pairs, and two in 14. Of the sample's 1845 distances, the second search was over 0.05 eV lower at 5 (at worst by 0.08 eV, for Mg–La at 2.2 Å, or 4% of its energy of 2.11 eV), and the first at 4 (at worst by 0.12 eV, for Br–Zr at 2 Å, or 7.1% of its energy of -1.67 eV). At 24 test geometries of 12 pairs, a much finer grid, exact integrals on the same density, and dropping fewer nearly dependent functions each moved r²SCAN's repulsion by at most 0.004 eV, and at most 0.7%.", "lab_check": "This sort of pair hasn't been checked against measurements, which we have only for pairs of noble gases. Pairs of noble gases missed our check against 26 curves of 14 pairs, which were fitted to the scattering of fast beams between 1954 and 1974, and mostly come from one review (Leonas, Sov. Phys. Usp. 15, 266 (1973)). At the middles of those curves, from 0.4 to 78 eV, r²SCAN's closest approach is off by a mean 5.4% (the mark was 5%, the signed mean is +3.7% and the worst 13%), CCSD(T)'s by 5.4% and the ZBL formula's by 9.7%. In its changes between pairs, of a mean 0.61 Å, r²SCAN is off by 21% (the mark was a third), with the right sign in 219 of the 222 over 0.1 Å.", "doubts": ["All the methods lack spin–orbit coupling, which is strong in Bi. In rough tests of six pairs with W, Pt, Pb or Bi (smeared r²SCAN without spin, in the double-zeta basis), it raised the repulsion by 8 to 48% at 2 to 5 eV, and moved it by up to 5% near 35 eV, and by at most 0.6% over 200 eV. So the last few eV are probably too low, and the free atom's spin needn't be the real one's."], "free_atoms_in_r²SCAN": {"Te": {"spin": 2, "highest_filled_level_eV": -5.5}, "Bi": {"spin": 3, "highest_filled_level_eV": -5.56}}, "energies_eV": [{"distance_Å": 0.4, "r²SCAN": 9209.3, "LDA": 9184.4, "PBE0": 9203.3, "ωB97M-V": 9208.7, "Hartree–Fock": 9224.7, "ZBL": 10108.1, "Kr–C": 8670.5, "Molière": 10581.0}, {"distance_Å": 0.45, "r²SCAN": 6486.5, "LDA": 6464.9, "PBE0": 6482.0, "ωB97M-V": 6486.6, "Hartree–Fock": 6503.0, "ZBL": 7105.7, "Kr–C": 6010.0, "Molière": 7615.2}, {"distance_Å": 0.5, "r²SCAN": 4730.1, "LDA": 4711.2, "PBE0": 4726.8, "ωB97M-V": 4730.9, "Hartree–Fock": 4747.6, "ZBL": 5110.3, "Kr–C": 4261.3, "Molière": 5562.3}, {"distance_Å": 0.6, "r²SCAN": 2669.1, "LDA": 2652.7, "PBE0": 2667.4, "ωB97M-V": 2671.4, "Hartree–Fock": 2691.3, "ZBL": 2786.5, "Kr–C": 2259.7, "Molière": 3062.9}, {"distance_Å": 0.7, "r²SCAN": 1560.7, "LDA": 1547.8, "PBE0": 1559.6, "ωB97M-V": 1562.9, "Hartree–Fock": 1580.3, "ZBL": 1602.0, "Kr–C": 1263.4, "Molière": 1737.6}, {"distance_Å": 0.8, "r²SCAN": 957.6, "LDA": 946.8, "PBE0": 956.5, "ωB97M-V": 959.3, "Hartree–Fock": 972.0, "ZBL": 958.4, "Kr–C": 733.2, "Molière": 1006.8}, {"distance_Å": 0.9, "r²SCAN": 605.0, "LDA": 595.9, "PBE0": 603.7, "ωB97M-V": 605.8, "Hartree–Fock": 617.3, "MP2": 606.4, "CCSD(T)": 609.0, "ZBL": 591.9, "Kr–C": 437.0, "Molière": 592.7}, {"distance_Å": 1.0, "r²SCAN": 385.1, "LDA": 378.1, "PBE0": 384.0, "ωB97M-V": 385.6, "Hartree–Fock": 393.9, "MP2": 385.9, "CCSD(T)": 387.6, "ZBL": 375.6, "Kr–C": 265.5, "Molière": 353.3}, {"distance_Å": 1.1, "r²SCAN": 247.8, "LDA": 242.3, "PBE0": 246.9, "ωB97M-V": 248.0, "Hartree–Fock": 254.1, "MP2": 247.8, "CCSD(T)": 249.1, "ZBL": 244.1, "Kr–C": 163.6, "Molière": 212.7}, {"distance_Å": 1.2, "r²SCAN": 161.9, "LDA": 157.4, "PBE0": 161.1, "ωB97M-V": 161.9, "Hartree–Fock": 166.7, "MP2": 161.4, "CCSD(T)": 162.4, "ZBL": 162.1, "Kr–C": 102.0, "Molière": 129.1}, {"distance_Å": 1.3, "r²SCAN": 107.3, "LDA": 103.6, "PBE0": 106.7, "ωB97M-V": 107.3, "Hartree–Fock": 111.3, "MP2": 106.6, "CCSD(T)": 107.5, "ZBL": 109.7, "Kr–C": 64.08, "Molière": 78.95}, {"distance_Å": 1.4, "r²SCAN": 71.88, "LDA": 68.7, "PBE0": 71.41, "ωB97M-V": 71.78, "Hartree–Fock": 75.35, "MP2": 71.11, "CCSD(T)": 71.95, "ZBL": 75.61, "Kr–C": 40.55, "Molière": 48.56}, {"distance_Å": 1.5, "r²SCAN": 48.28, "LDA": 45.48, "PBE0": 47.88, "ωB97M-V": 48.16, "Hartree–Fock": 51.45, "MP2": 47.55, "CCSD(T)": 48.31, "ZBL": 52.92, "Kr–C": 25.81, "Molière": 30.02}, {"distance_Å": 1.6, "r²SCAN": 32.2, "LDA": 29.71, "PBE0": 31.87, "ωB97M-V": 32.07, "Hartree–Fock": 35.16, "MP2": 31.56, "CCSD(T)": 32.24, "ZBL": 37.57, "Kr–C": 16.51, "Molière": 18.64}, {"distance_Å": 1.8, "r²SCAN": 13.29, "LDA": 11.25, "PBE0": 13.04, "ωB97M-V": 13.17, "Hartree–Fock": 15.95, "MP2": 12.85, "CCSD(T)": 13.38, "ZBL": 19.62, "Kr–C": 6.834, "Molière": 7.267}, {"distance_Å": 2.0, "r²SCAN": 4.067, "LDA": 2.34, "PBE0": 3.884, "ωB97M-V": 3.999, "Hartree–Fock": 6.558, "MP2": 3.813, "CCSD(T)": 4.207, "ZBL": 10.64, "Kr–C": 2.865, "Molière": 2.869}, {"distance_Å": 2.2, "r²SCAN": -0.261, "LDA": -1.774, "PBE0": -0.382, "ωB97M-V": -0.235, "Hartree–Fock": 2.17, "MP2": -0.343, "CCSD(T)": -0.082, "ZBL": 5.94, "Kr–C": 1.214, "Molière": 1.144}, {"distance_Å": 2.4, "r²SCAN": -2.036, "LDA": -3.418, "PBE0": -2.102, "ωB97M-V": -1.895, "Hartree–Fock": 0.305, "MP2": -1.954, "ZBL": 3.385, "Kr–C": 0.518, "Molière": 0.46}], "closest_approach": {"about": "The turning point of a head-on collision with that energy in the centre-of-mass frame, by interpolating each method's energies.", "values": [{"energy_eV": 1, "distance_Å": {"r²SCAN": 2.122, "LDA": 2.049, "PBE0": 2.114, "ωB97M-V": 2.121, "Hartree–Fock": 2.292, "MP2": 2.114, "CCSD(T)": 2.094, "ZBL": 2.852, "Kr–C": 2.245, "Molière": 2.229}, "formulas'_errors_in_%_of_r²SCAN's_distance": {"ZBL": 34.4, "Kr–C": 5.8, "Molière": 5.1}, "of_the_methods_but_Hartree–Fock": {"spread_in_%_of_r²SCAN's_distance": 3.4, "against_ZBL": "all stop the atoms closer together"}}, {"energy_eV": 3, "distance_Å": {"r²SCAN": 2.037, "LDA": 1.978, "PBE0": 2.03, "ωB97M-V": 2.035, "Hartree–Fock": 2.15, "MP2": 2.028, "CCSD(T)": 2.031, "ZBL": 2.444, "Kr–C": 1.989, "Molière": 1.99}, "formulas'_errors_in_%_of_r²SCAN's_distance": {"ZBL": 20.0, "Kr–C": -2.3, "Molière": -2.3}, "of_the_methods_but_Hartree–Fock": {"spread_in_%_of_r²SCAN's_distance": 2.9, "against_ZBL": "all stop the atoms closer together"}}, {"energy_eV": 10, "distance_Å": {"r²SCAN": 1.856, "LDA": 1.821, "PBE0": 1.852, "ωB97M-V": 1.854, "Hartree–Fock": 1.909, "MP2": 1.849, "CCSD(T)": 1.862, "ZBL": 2.021, "Kr–C": 1.713, "Molière": 1.732}, "formulas'_errors_in_%_of_r²SCAN's_distance": {"ZBL": 8.9, "Kr–C": -7.7, "Molière": -6.7}, "of_the_methods_but_Hartree–Fock": {"spread_in_%_of_r²SCAN's_distance": 2.2, "against_ZBL": "all stop the atoms closer together"}}, {"energy_eV": 30, "distance_Å": {"r²SCAN": 1.617, "LDA": 1.598, "PBE0": 1.614, "ωB97M-V": 1.616, "Hartree–Fock": 1.641, "MP2": 1.612, "CCSD(T)": 1.617, "ZBL": 1.668, "Kr–C": 1.467, "Molière": 1.5}, "formulas'_errors_in_%_of_r²SCAN's_distance": {"ZBL": 3.1, "Kr–C": -9.3, "Molière": -7.2}, "of_the_methods_but_Hartree–Fock": {"spread_in_%_of_r²SCAN's_distance": 1.2, "against_ZBL": "all stop the atoms closer together"}}, {"energy_eV": 100, "distance_Å": {"r²SCAN": 1.317, "LDA": 1.309, "PBE0": 1.316, "ωB97M-V": 1.317, "Hartree–Fock": 1.327, "MP2": 1.316, "CCSD(T)": 1.318, "ZBL": 1.325, "Kr–C": 1.204, "Molière": 1.252}, "formulas'_errors_in_%_of_r²SCAN's_distance": {"ZBL": 0.5, "Kr–C": -8.6, "Molière": -5.0}, "of_the_methods_but_Hartree–Fock": {"spread_in_%_of_r²SCAN's_distance": 0.7, "against_ZBL": "all stop the atoms closer together"}}, {"energy_eV": 300, "distance_Å": {"r²SCAN": 1.056, "LDA": 1.052, "PBE0": 1.056, "ωB97M-V": 1.056, "Hartree–Fock": 1.062, "MP2": 1.056, "CCSD(T)": 1.058, "ZBL": 1.052, "Kr–C": 0.975, "Molière": 1.032}, "formulas'_errors_in_%_of_r²SCAN's_distance": {"ZBL": -0.4, "Kr–C": -7.7, "Molière": -2.3}, "of_the_methods_but_Hartree–Fock": {"spread_in_%_of_r²SCAN's_distance": 0.6, "against_ZBL": "all stop the atoms farther apart"}}, {"energy_eV": 1000, "distance_Å": {"r²SCAN": 0.791, "LDA": 0.789, "PBE0": 0.791, "ωB97M-V": 0.791, "Hartree–Fock": 0.794, "ZBL": 0.791, "Kr–C": 0.742, "Molière": 0.801}, "formulas'_errors_in_%_of_r²SCAN's_distance": {"ZBL": 0.1, "Kr–C": -6.1, "Molière": 1.3}, "of_the_methods_but_Hartree–Fock": {"spread_in_%_of_r²SCAN's_distance": 0.3, "against_ZBL": "all stop the atoms closer together"}}, {"energy_eV": 3000, "distance_Å": {"r²SCAN": 0.579, "LDA": 0.578, "PBE0": 0.579, "ωB97M-V": 0.579, "Hartree–Fock": 0.58, "ZBL": 0.587, "Kr–C": 0.554, "Molière": 0.604}, "formulas'_errors_in_%_of_r²SCAN's_distance": {"ZBL": 1.5, "Kr–C": -4.3, "Molière": 4.3}, "of_the_methods_but_Hartree–Fock": {"spread_in_%_of_r²SCAN's_distance": 0.2, "against_ZBL": "all stop the atoms closer together"}}]}, "momentum_transfer_cross_section": {"about": "The classical scattering integral of 1 − cos θ over the impact area, at that energy in the centre-of-mass frame, by our own quadrature. A calculated curve counts only where it's positive, so the pair's attraction is left out. The nuclear stopping is the energy that the moving atom loses to one at rest, integrated over the impact area, and so is that area times half its loss in a head-on collision. It's for the elements' mean masses, and leaves out electronic stopping.", "values": [{"energy_eV": 100, "area_Å²": {"r²SCAN": 6.25, "LDA": 6.16, "PBE0": 6.24, "ωB97M-V": 6.25, "Hartree–Fock": 6.34, "MP2": 6.23, "CCSD(T)": 6.26, "ZBL": 6.31, "Kr–C": 5.12, "Molière": 5.47}, "formulas'_errors_in_%_of_r²SCAN's_area": {"ZBL": 0.9, "Kr–C": -18.1, "Molière": -12.6}, "nuclear_stopping": {"Te on Bi": {"energy_in_the_laboratory_eV": 161, "eV_Å²": {"r²SCAN": 474.0, "ZBL": 478.0}}, "Bi on Te": {"energy_in_the_laboratory_eV": 264, "eV_Å²": {"r²SCAN": 776.0, "ZBL": 783.0}}}}, {"energy_eV": 300, "area_Å²": {"r²SCAN": 4.08, "LDA": 4.05, "PBE0": 4.08, "ωB97M-V": 4.08, "Hartree–Fock": 4.12, "MP2": 4.08, "CCSD(T)": 4.09, "ZBL": 4.04, "Kr–C": 3.44, "Molière": 3.8}, "formulas'_errors_in_%_of_r²SCAN's_area": {"ZBL": -1.1, "Kr–C": -15.8, "Molière": -7.0}, "nuclear_stopping": {"Te on Bi": {"energy_in_the_laboratory_eV": 483, "eV_Å²": {"r²SCAN": 929.0, "ZBL": 919.0}}, "Bi on Te": {"energy_in_the_laboratory_eV": 791, "eV_Å²": {"r²SCAN": 1520.0, "ZBL": 1500.0}}}}, {"energy_eV": 1000, "area_Å²": {"r²SCAN": 2.38, "LDA": 2.36, "PBE0": 2.37, "ωB97M-V": 2.38, "Hartree–Fock": 2.4, "ZBL": 2.35, "Kr–C": 2.06, "Molière": 2.37}, "formulas'_errors_in_%_of_r²SCAN's_area": {"ZBL": -1.2, "Kr–C": -13.4, "Molière": -0.4}, "nuclear_stopping": {"Te on Bi": {"energy_in_the_laboratory_eV": 1611, "eV_Å²": {"r²SCAN": 1800.0, "ZBL": 1780.0}}, "Bi on Te": {"energy_in_the_laboratory_eV": 2638, "eV_Å²": {"r²SCAN": 2950.0, "ZBL": 2920.0}}}}, {"energy_eV": 3000, "area_Å²": {"r²SCAN": 1.32, "LDA": 1.31, "PBE0": 1.32, "ωB97M-V": 1.32, "Hartree–Fock": 1.33, "ZBL": 1.34, "Kr–C": 1.19, "Molière": 1.4}, "formulas'_errors_in_%_of_r²SCAN's_area": {"ZBL": 1.4, "Kr–C": -10.0, "Molière": 6.5}, "nuclear_stopping": {"Te on Bi": {"energy_in_the_laboratory_eV": 4832, "eV_Å²": {"r²SCAN": 3000.0, "ZBL": 3040.0}}, "Bi on Te": {"energy_in_the_laboratory_eV": 7913, "eV_Å²": {"r²SCAN": 4910.0, "ZBL": 4980.0}}}}]}, "electronic_states": {"about": "In r²SCAN. The screening is the energy as a share of the bare nuclei's repulsion. The spin is the excess of electrons with one spin over those with the other, or 2S. Where S² is well over S(S + 1), the determinant mixes several spin states, and its spin needn't be the true ground state's. Other methods' spins are given where their lowest configuration's differs. A dipole is positive if the second atom's end is. The next configuration's energy is over the lowest's, and is given only where one that was run lies within 1 eV. It has to differ in its numbers of σ, π, δ or φ electrons, or of doubly filled orbitals.", "values": [{"distance_Å": 0.4, "screening": 0.0593, "electrons": "46 σ, 54 π, 27 δ, 8 φ", "spin": 3, "S²": 3.76, "highest_filled_level_eV": -4.65, "dipole_D": -1.25, "starts_tried": 14}, {"distance_Å": 0.45, "screening": 0.047, "electrons": "46 σ, 53 π, 28 δ, 8 φ", "spin": 1, "S²": 0.75, "highest_filled_level_eV": -4.82, "dipole_D": 1.11, "next_configuration_eV": 0.63, "starts_tried": 16}, {"distance_Å": 0.5, "screening": 0.0381, "electrons": "46 σ, 53 π, 28 δ, 8 φ", "spin": 1, "S²": 0.75, "highest_filled_level_eV": -4.5, "dipole_D": 1.21, "starts_tried": 17}, {"distance_Å": 0.6, "screening": 0.0258, "electrons": "46 σ, 56 π, 25 δ, 8 φ", "spin": 1, "S²": 0.75, "highest_filled_level_eV": -4.65, "dipole_D": -0.58, "spin_in_other_methods": {"Hartree–Fock": 3}, "next_configuration_eV": 0.21, "starts_tried": 23}, {"distance_Å": 0.7, "screening": 0.0176, "electrons": "46 σ, 56 π, 28 δ, 5 φ", "spin": 1, "S²": 0.75, "highest_filled_level_eV": -1.81, "dipole_D": -0.18, "spin_in_other_methods": {"Hartree–Fock": 3}, "next_configuration_eV": 0.22, "starts_tried": 30}, {"distance_Å": 0.8, "screening": 0.0123, "electrons": "48 σ, 57 π, 26 δ, 4 φ", "spin": 3, "S²": 3.77, "highest_filled_level_eV": -2.71, "dipole_D": 0.96, "spin_in_other_methods": {"Hartree–Fock": 5}, "next_configuration_eV": 0.14, "starts_tried": 25}, {"distance_Å": 0.9, "screening": 0.00876, "electrons": "51 σ, 56 π, 24 δ, 4 φ", "spin": 1, "S²": 0.76, "highest_filled_level_eV": -2.49, "dipole_D": -0.58, "next_configuration_eV": 0.25, "starts_tried": 22}, {"distance_Å": 1.0, "screening": 0.0062, "electrons": "50 σ, 57 π, 24 δ, 4 φ", "spin": 1, "S²": 0.77, "highest_filled_level_eV": -2.06, "dipole_D": -0.26, "next_configuration_eV": 0.35, "starts_tried": 18}, {"distance_Å": 1.1, "screening": 0.00439, "electrons": "50 σ, 57 π, 24 δ, 4 φ", "spin": 1, "S²": 0.76, "highest_filled_level_eV": -2.2, "dipole_D": -0.56, "next_configuration_eV": 0.91, "starts_tried": 13}, {"distance_Å": 1.2, "screening": 0.00313, "electrons": "50 σ, 57 π, 24 δ, 4 φ", "spin": 1, "S²": 0.76, "highest_filled_level_eV": -2.41, "dipole_D": -0.57, "starts_tried": 22}, {"distance_Å": 1.3, "screening": 0.00224, "electrons": "50 σ, 57 π, 24 δ, 4 φ", "spin": 1, "S²": 0.76, "highest_filled_level_eV": -2.62, "dipole_D": -0.54, "starts_tried": 22}, {"distance_Å": 1.4, "screening": 0.00162, "electrons": "50 σ, 57 π, 24 δ, 4 φ", "spin": 1, "S²": 0.76, "highest_filled_level_eV": -2.81, "dipole_D": -0.52, "starts_tried": 22}, {"distance_Å": 1.5, "screening": 0.00117, "electrons": "50 σ, 57 π, 24 δ, 4 φ", "spin": 1, "S²": 0.76, "highest_filled_level_eV": -2.96, "dipole_D": -0.49, "starts_tried": 22}, {"distance_Å": 1.6, "screening": 0.000829, "electrons": "50 σ, 57 π, 24 δ, 4 φ", "spin": 1, "S²": 0.76, "highest_filled_level_eV": -3.11, "dipole_D": -0.44, "starts_tried": 18}, {"distance_Å": 1.8, "screening": 0.000385, "electrons": "50 σ, 57 π, 24 δ, 4 φ", "spin": 1, "S²": 0.76, "highest_filled_level_eV": -3.37, "dipole_D": -0.21, "starts_tried": 18}, {"distance_Å": 2.0, "screening": 0.000131, "electrons": "50 σ, 57 π, 24 δ, 4 φ", "spin": 1, "S²": 0.76, "highest_filled_level_eV": -3.66, "dipole_D": 0.22, "starts_tried": 18}, {"distance_Å": 2.2, "screening": -9.24e-06, "electrons": "50 σ, 57 π, 24 δ, 4 φ", "spin": 1, "S²": 0.76, "highest_filled_level_eV": -3.97, "dipole_D": 0.77, "starts_tried": 26}, {"distance_Å": 2.4, "screening": -7.86e-05, "electrons": "50 σ, 57 π, 24 δ, 4 φ", "spin": 1, "S²": 0.76, "highest_filled_level_eV": -4.28, "dipole_D": 1.34, "starts_tried": 28}]}, "convergence_with_the_basis": [{"distance_Å": 0.6, "r²SCAN_eV": {"double_zeta": 2716.2, "triple_zeta": 2669.1, "quadruple_zeta": 2653.3}, "triple_over_quadruple_in_%": 0.6}, {"distance_Å": 1.1, "r²SCAN_eV": {"double_zeta": 252.2, "triple_zeta": 247.8, "quadruple_zeta": 246.9}, "triple_over_quadruple_in_%": 0.4}, {"distance_Å": 1.6, "r²SCAN_eV": {"double_zeta": 32.62, "triple_zeta": 32.2, "quadruple_zeta": 31.98}, "triple_over_quadruple_in_%": 0.7}, {"distance_Å": 2.0, "r²SCAN_eV": {"double_zeta": 4.133, "triple_zeta": 4.067, "quadruple_zeta": 4.002}, "triple_over_quadruple_in_%": 1.6}], "against_VASP": {"about": "How close VASP's PAW files can come. These are other runs than those above: r²SCAN without spin and with Fermi smearing of 0.3 eV, for the pair and its atoms, so that both codes treat spin and occupations alike. The values are free energies. VASP had its PBE-made files, a cubic box of 11 Å and the stated cutoff. Its error is against PySCF with all electrons, and includes those of its frozen cores, its overlapping spheres, its cutoff and its box, and that of PySCF's basis. The box's reached 3.5% in tests with Cs, at 3 eV. VASP's error is given as a percentage only where the all-electron repulsion is over 3 eV. A null is a run that didn't converge or finish, as VASP's may not where its spheres overlap far.", "values": [{"distance_Å": 1.1, "all_electrons_eV": 246.7, "VASP_eV": {"Te and Bi at 400 eV": 133.9, "Te and Bi_d at 400 eV": 141.8, "Te_sv_GW and Bi_sv_GW at 900 eV": 240.8}, "error_in_%": {"Te and Bi at 400 eV": -45.7, "Te and Bi_d at 400 eV": -42.5, "Te_sv_GW and Bi_sv_GW at 900 eV": -2.4}}, {"distance_Å": 1.2, "all_electrons_eV": 160.8, "VASP_eV": {"Te and Bi at 400 eV": 107.2, "Te and Bi_d at 400 eV": 110.8, "Te_sv_GW and Bi_sv_GW at 900 eV": 160.1}, "error_in_%": {"Te and Bi at 400 eV": -33.3, "Te and Bi_d at 400 eV": -31.1, "Te_sv_GW and Bi_sv_GW at 900 eV": -0.4}}, {"distance_Å": 1.3, "all_electrons_eV": 106.2, "VASP_eV": {"Te and Bi at 400 eV": 83.6, "Te and Bi_d at 400 eV": 85.64, "Te_sv_GW and Bi_sv_GW at 900 eV": 108.4}, "error_in_%": {"Te and Bi at 400 eV": -21.3, "Te and Bi_d at 400 eV": -19.4, "Te_sv_GW and Bi_sv_GW at 900 eV": 2.1}}, {"distance_Å": 1.4, "all_electrons_eV": 70.76, "VASP_eV": {"Te and Bi at 400 eV": 63.42, "Te and Bi_d at 400 eV": 64.31, "Te_sv_GW and Bi_sv_GW at 900 eV": 73.2}, "error_in_%": {"Te and Bi at 400 eV": -10.4, "Te and Bi_d at 400 eV": -9.1, "Te_sv_GW and Bi_sv_GW at 900 eV": 3.4}}, {"distance_Å": 1.5, "all_electrons_eV": 47.15, "VASP_eV": {"Te and Bi at 400 eV": 46.4, "Te and Bi_d at 400 eV": 46.16, "Te_sv_GW and Bi_sv_GW at 900 eV": 48.62}, "error_in_%": {"Te and Bi at 400 eV": -1.6, "Te and Bi_d at 400 eV": -2.1, "Te_sv_GW and Bi_sv_GW at 900 eV": 3.1}}, {"distance_Å": 1.6, "all_electrons_eV": 31.08, "VASP_eV": {"Te and Bi at 400 eV": 32.31, "Te and Bi_d at 400 eV": 31.49, "Te_sv_GW and Bi_sv_GW at 900 eV": 31.63}, "error_in_%": {"Te and Bi at 400 eV": 4.0, "Te and Bi_d at 400 eV": 1.3, "Te_sv_GW and Bi_sv_GW at 900 eV": 1.8}}, {"distance_Å": 1.8, "all_electrons_eV": 12.16, "VASP_eV": {"Te and Bi at 400 eV": 12.97, "Te and Bi_d at 400 eV": 12.41, "Te_sv_GW and Bi_sv_GW at 900 eV": 12.2}, "error_in_%": {"Te and Bi at 400 eV": 6.7, "Te and Bi_d at 400 eV": 2.1, "Te_sv_GW and Bi_sv_GW at 900 eV": 0.3}}, {"distance_Å": 2.0, "all_electrons_eV": 2.928, "VASP_eV": {"Te and Bi at 400 eV": 3.129, "Te and Bi_d at 400 eV": 2.939, "Te_sv_GW and Bi_sv_GW at 900 eV": 2.923}}, {"distance_Å": 2.2, "all_electrons_eV": -1.404, "VASP_eV": {"Te and Bi at 400 eV": -1.348, "Te and Bi_d at 400 eV": -1.425, "Te_sv_GW and Bi_sv_GW at 900 eV": -1.409}}, {"distance_Å": 2.4, "all_electrons_eV": -3.182, "VASP_eV": {"Te and Bi at 400 eV": -3.164, "Te and Bi_d at 400 eV": -3.196, "Te_sv_GW and Bi_sv_GW at 900 eV": -3.185}}]}, "notes_on_the_results": {"doubts": ["CCSD(T) gave no result at 2.4 Å, as it or its Hartree–Fock run didn't converge, or its frozen orbitals had no gap above them in the smaller basis."]}, "run_times": ["a free atom's levels in PySCF, in r²SCAN and then Hartree–Fock, to choose its frozen core, 2 runs (1 atoms): 5 to 11 s each on 16 vCPUs (AMD EPYC, Intel Xeon).", "all-electron runs of a free atom in PySCF: a search of its configurations in r²SCAN, and then LDA, PBE0, ωB97M-V, Hartree–Fock, MP2 and CCSD(T), 2 runs (1 atoms): 67 to 89 s each on 16 vCPUs (AMD EPYC).", "all-electron runs of the pair at each distance in PySCF: a search of its configurations in r²SCAN, and then LDA, PBE0, ωB97M-V, Hartree–Fock, MP2 and CCSD(T) (2 atoms): 11,264 s on 32 vCPUs (AMD EPYC).", "a search of the pair's configurations, in all-electron Hartree–Fock in PySCF (2 atoms): 1,539 s on 32 vCPUs (Intel Xeon).", "all-electron r²SCAN single points without spin in PySCF, of the pair and its atoms (2 atoms): 372 s on 16 vCPUs (Intel Xeon)."]}